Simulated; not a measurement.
{"film": "amorphous In–Ga–Zn oxide (In:Ga:Zn = 5:1:3)", "defect": "one H in an oxygen vacancy", "method": "Plane-wave PAW DFT in VASP 6.6.1, with the potentials In_d, Ga_d_GW, Zn, O and H, at 450 eV, in a periodic amorphous cell of about 72 metal atoms, made self-consistent at the one k-point (¼, ¼, ¼). Each run begins with a rough one in PBEsol, which in a charged cell gives a BRMIX warning, as it starts from neutral atoms. Every run is a single point at a structure that r²SCAN relaxed in our DFT code, in a cell that a learned potential had quenched. A defect's structure is a minimum from a search about one site. It needn't be the lowest there, nor its charge the stable one. The cell has one defect for about 100 O, and a uniform background cancels any charge. Its O are matched to the perfect film's by the least movement, which also names any vacant site, and a distance from the defect is from the nearest of that site and its H. r²SCAN and LAK are meta-GGAs, and HSE06 is a screened hybrid. A quadrupole coupling, as NMR sees it, is C_Q = eQV_zz/h, where V_zz is the largest principal value in size of the electric field gradient at the nucleus, with the atoms at rest and no spin. η is that tensor's asymmetry, from 0 to 1, and near 1 the sign of C_Q means little. Q is 2.85783 for ²H, −25.58 for ¹⁷O, 772 for ¹¹⁵In, 107 for ⁷¹Ga and 122 for ⁶⁷Zn, in mb (Pyykkö, Mol. Phys. 116, 1328, 2018), the last good to 8%. The cores are frozen, so their polarisation is left out. The atoms described are any H, any hydroxyl's O, the nearest metal to any H on metal and, where electrons are trapped, the nearby metal or pair of metals whose spheres gain most s electrons in r²SCAN. Beside an H, those must also match the metals that hold the electrons in our DFT code. If that leaves no O or no metal, the most changed one is added, which is that within 4 Å whose 1s level the defect moves most, up or down. In, Ga and Zn count as bonded to O within 2.65, 2.35 and 2.5 Å, and to H within 2.45, 2.2 and 2.25, and H to O within 1.3.", "film's_making": "The film is modelled by 6 cubic, periodic and stoichiometric cells of 168 atoms, with no surface and no hydrogen of their own. A learned potential cooled each from a melt, at 10 K/ps from 1,900 to 700 K, at no pressure. 2 more of this film's cells were dropped for beginning to crystallise. r²SCAN relaxed the cells to zero pressure, though a cube keeps a shear stress of about 1 GPa, and aged them: it put a vacancy (neutral, and +2) or a proton at each O, or a hydride beside each metal atom, relaxed, undid that and relaxed again, and kept any form that was over 0.04 eV lower with no O–O or metal–metal bond. A wider search can still find lower ones. A sputtered or ALD film isn't made so, and its structure may differ.", "known_errors": "Against PySCF's r²SCAN with all electrons in 11 small molecules, the gradients at In, Ga and Zn were on average 10 to 12% too small with the usual potentials, and 2 to 4% with semicore ones, which free the next s and p shells. With either they were about 4% too small at O, and 3% too large at H. In four cells of amorphous InGaZnO₄, semicore potentials raised In's by 10%, Ga's by 9% and Zn's by 4%. No value here is corrected for that. In five defects' cells with the usual potentials, a cutoff of 600 eV or four k-points moved an element's in r²SCAN by under 1% on average. No larger cell was tried, and no second code has repeated a film.", "lab_check": "Against seven measured couplings of Zn, Ga and O in crystalline oxides and hydroxides, r²SCAN's median miss was 20%, which misses our bar of 15%, LAK's 20% and HSE06's 18%. r²SCAN's were 20 to 26% too small at three Ga, 43% at the one Zn, and up to 17% too large at three O. With semicore potentials, which we tried afterwards, its median miss was 18%. We found none at In or H, or in a film.", "series": "Quadrupole couplings: single H atoms in oxygen vacancies in amorphous In–Ga–Zn oxide (In:Ga:Zn = 5:1:3)", "cell": {"name": "cell 5, site 83", "atoms_with_no_defect": "In40 Ga8 Zn24 O96", "side_Å": 12.97, "film's_density_g/cm³": 6.31}, "charge": "+1", "hydrogen_is": "H on metal", "metals_about_the_vacant_site_in_the_perfect_film": "InGaZn", "atoms_within_4_Å_of_the_defect_or_described_below,_by_their_numbers_in_this_cell,_xyz_in_Å": "the vacant site: 0.18 -0.09 0.05; H 167: 0.00 0.00 0.00; Ga 47: -1.23 -1.03 -0.38; Zn 48: -0.03 1.56 0.77; In 10: 2.40 -0.20 -0.50; O 126: 1.82 1.78 0.26; O 158: -1.05 -2.29 0.92; O 160: -2.72 0.00 -0.36; O 95: 1.92 -2.28 -0.47; O 136: -0.96 -1.77 -2.05; O 98: 1.72 0.36 -2.37; O 150: -1.36 2.77 0.01; O 91: 3.01 -0.50 1.52; O 121: -0.92 1.16 -2.88; O 99: -0.71 1.85 2.58; Zn 69: 0.25 -0.59 -3.30; In 20: 0.81 -3.35 1.09; In 17: -2.54 1.83 -1.53; Zn 63: 0.66 -2.98 -1.86; In 30: 0.91 2.21 -2.72; Zn 68: 2.75 1.55 2.07; O 149: 1.21 -2.39 2.93; Zn 61: 2.28 -0.88 3.28", "nuclei": [{"nucleus": "²H of atom 167", "is": "an H on metal", "neighbours_(and_how_many_O_each_metal_has)": "Ga at 1.65 Å (3 O), Zn at 1.74 Å (3 O); nearest O at 2.56 and 2.68 Å", "C_Q_MHz": {"r²SCAN": 0.07, "LAK": 0.072, "HSE06": 0.072}, "η": {"r²SCAN": 0.47, "LAK": 0.47, "HSE06": 0.47}}, {"nucleus": "¹⁷O of atom 126", "is": "the most changed O within 4 Å", "neighbours_(and_how_many_O_each_metal_has)": "Zn at 1.93 Å (3 O), Zn at 2.05 Å (5 O), Ga at 2.06 Å (5 O), In at 2.19 Å (5 O)", "from_the_defect_Å": 2.49, "in_the_perfect_film": "Ga at 1.93 Å (5 O), Zn at 1.99 Å (4 O), Zn at 2.02 Å (5 O), In at 2.27 Å (6 O)", "moved_from_there_Å": 0.17, "in_the_perfect_film_in_r²SCAN": {"C_Q_MHz": 2.18, "η": 0.57}, "C_Q_MHz": {"r²SCAN": 2.42, "LAK": 2.34, "HSE06": 2.5}, "η": {"r²SCAN": 0.46, "LAK": 0.48, "HSE06": 0.41}}, {"nucleus": "⁷¹Ga of atom 47", "is": "the nearest metal to an H on metal", "neighbours": "O at 1.81, 1.82 and 1.85 Å; H at 1.65 Å; nearest metal Zn at 3.07 Å", "from_the_defect_Å": 1.65, "in_the_perfect_film": "O at 1.79, 1.83, 1.83 and 1.87 Å; nearest metal Zn at 3.07 Å", "moved_from_there_Å": 0.07, "in_the_perfect_film_in_r²SCAN": {"C_Q_MHz": 7.9, "η": 0.73}, "C_Q_MHz": {"r²SCAN": 14.6, "LAK": 14.6, "HSE06": 15.4}, "η": {"r²SCAN": 0.85, "LAK": 0.84, "HSE06": 0.84}}], "other_atoms_within_4_Å": {"columns": "the atom (and its neighbours), its distance from the defect in Å, C_Q in MHz in the perfect film in r²SCAN, the same here in r²SCAN, LAK and HSE06, and η here in r²SCAN", "rows": ["Zn 48 (3 O and 1 H, was 4 O) 1.74 -18.6 -20.3 -20.5 -21.1 0.93", "In 10 (5 O, was 6 O) 2.29 -135 265 265 278 0.68", "O 158 (InGaZn) 2.67 4.34 4.27 3.93 4.48 0.51", "O 160 (In2Ga) 2.75 5.37 5.34 4.92 5.63 0.24", "O 95 (In3Zn) 2.84 2.03 -2.18 -2.00 -2.34 0.93", "O 136 (GaZn3) 2.88 -2.82 -3.47 -3.32 -3.57 0.73", "O 98 (In2Zn, was In2Zn2) 2.90 4.35 5.07 4.79 5.23 0.57", "O 150 (In2Zn2) 3.09 -1.22 1.27 1.18 1.36 0.88", "O 91 (In2Zn2) 3.22 2.94 3.18 2.98 3.33 0.33", "O 121 (In2Zn2) 3.24 3.96 3.92 3.62 4.13 0.22", "O 99 (In2Zn2) 3.25 -1.70 -1.51 -1.42 -1.58 0.35", "Zn 69 (5 O) 3.36 16.2 16.9 17.4 17.3 0.75", "In 20 (6 O) 3.48 113 113 111 118 0.40", "In 17 (6 O) 3.49 -134 -137 -137 -144 0.69", "Zn 63 (4 O) 3.49 -22.3 -22.6 -22.9 -23.7 0.80", "In 30 (5 O) 3.62 331 -326 -322 -343 0.93", "Zn 68 (5 O) 3.66 21.8 20.6 21.0 20.8 0.71", "O 149 (In2Zn) 3.83 4.29 4.39 4.01 4.64 0.16", "Zn 61 (4 O) 3.94 22.9 -22.1 -22.3 -23.4 0.74"]}, "run_times": ["r²SCAN ground state, with core levels and field gradients, in VASP, 2 runs (168 atoms): 420 to 848 s each on 16 vCPUs (AMD EPYC, Intel Xeon).", "LAK ground state, with core levels and field gradients, in VASP (168 atoms): 784 s on 16 vCPUs (AMD EPYC).", "HSE06 ground state, with core levels and field gradients, in VASP (168 atoms): 3,595 s on 16 vCPUs (AMD EPYC)."]}